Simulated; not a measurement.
{"formula": "TeO3", "space_group": "Pnna", "property": "spin–orbit splittings at the band edges", "method": {"name": "r²SCAN with spin–orbit coupling", "program": "dft", "known_error": "In our tests on 11 semiconductors with no atom heavier than tellurium, r²SCAN's split-off energies were typically 5% under the measured ones (in Carrier and Wei, arXiv:cond-mat/0403409), while its gaps are usually too narrow, and its spin splittings have had only one test against measurement (Sakano et al., arXiv:1205.3005)."}, "notes": ["The bands, and so the gap, were made self-consistent with spin–orbit coupling, with no atom moved.", "The crystal has an inversion, which with time reversal keeps every level twofold, so no band's spins are split.", "The remaining notes are on the crystal's structure and ground state.", "The gap in r²SCAN is typically 20 to 30% too narrow, by our tests."], "structure": {"cell": {"a": 5.141, "b": 4.819, "c": 8.363}, "sites": [["Te", "4c", 0.25, 0, 0.0925], ["O", "4d", 0.1136, 0.25, 0.25], ["O", "8e", 0.065, 0.2133, 0.9266]], "relaxed_in": "r²SCAN", "starting_structure": "a calculated one from the Alexandria database"}, "values": {"r²SCAN_gap_without_the_coupling_eV": 2.2, "r²SCAN_gap_with_the_coupling_eV": 2.21, "valence_top_at": "Γ", "conduction_bottom_at": "Γ", "valence_spin_splitting_meV": 0, "valence_spin_splitting_coefficient_α_eV_Å": 0, "conduction_spin_splitting_meV": 0, "conduction_spin_splitting_coefficient_α_eV_Å": 0}, "measured": ["Measured on TeO3 (R-3c): band gap 3.1 eV (reanalysis of a published diffuse reflectance spectrum).", "Measured on TeO3 (R-3c): optical gap 3.1 eV (at an unstated temperature, by diffuse reflectance)."], "ground_state": {"method": "r²SCAN", "program": "dft", "energy_above_hull_meV_per_atom": 42, "magnetic_order": "none"}, "notes_on_the_results": {"notes": ["Without the coupling, neither edge is a threefold level that lies clear of the other bands, so no split-off energy is given.", "The remaining notes are on the crystal's structure and ground state.", "The crystal lies 42 meV per atom above another structure of this formula, a measured one (COD 7035629) in space group R-3c."]}, "run_times": {"this_property": ["r²SCAN+SOC single point with band energies (16 atoms, 48 k-points, with a search for the band edges over many further k-points): 11 s on 16 vCPUs (AMD EPYC)."]}}